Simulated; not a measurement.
{"formula": "LaZrRh2", "space_group": "P4/mmm", "property": "plasma frequency and Fermi velocity", "method": {"name": "r²SCAN", "program": "The DFT code and BoltzTraP2 26.3.1", "known_error": "In our tests on 28 metals, its plasma frequencies missed the measured ones by 13% in the median and were mostly too high, most of all in the magnets Fe and FeSn, at 1.7 and 2.6 times the measured."}, "notes": ["BoltzTraP2 interpolated the bands from 594 irreducible k-points. The sums over the Fermi surface are at 300 K, without spin–orbit coupling. The plasma frequency is Drude's, unscreened. All electrons are taken to have one mean free path λ, which isn't calculated. Correlations that make electrons heavier are left out."], "values": {"plasma_frequency_eV": 4.34, "rms_fermi_velocity_1e5_m_per_s": 4.51, "resistivity_times_mean_free_path_1e-16_ohm_m2": 12.6, "lowest_plasma_frequency_eV": 4.33, "highest_plasma_frequency_eV": 4.35, "resistivity_times_mean_free_path_along_best_axis_1e-16_ohm_m2": 12.5, "resistivity_times_mean_free_path_along_worst_axis_1e-16_ohm_m2": 12.7}, "structure": {"cell": {"a": 3.32, "c": 7.308}, "sites": [["La", "1a", 0, 0, 0], ["Zr", "1b", 0, 0, 0.5], ["Rh", "2h", 0.5, 0.5, 0.2952]], "relaxed_in": "r²SCAN", "starting_structure": "a calculated one from the Alexandria database"}, "ground_state": {"method": "r²SCAN", "program": "dft", "energy_above_hull_meV_per_atom": 96, "magnetic_order": "none"}, "notes_on_the_results": {"notes": ["The plasma frequency is 4.35 eV in the ab plane and 4.33 along c, with a root mean square of 4.34. On their own k-mesh, these sums have 0.71 states per eV and atom at the Fermi level.", "The resistivity times λ is 12.5 × 10⁻¹⁶ Ω m² in the ab plane and 12.7 along c, with a harmonic mean of 12.6."]}, "run_times": {"this_property": ["r²SCAN single point with band energies, 5 runs (4 atoms, 576 k-points): from 10 s (bands at 594 k-points) to 47 s (bands at 320 k-points) on 4 vCPUs, summing to 2.2 min.", "BoltzTraP2, band interpolation and Boltzmann transport, 3 runs (4 atoms, 6 bands): from 6 s (105 irreducible k-points) to 12 s (594 irreducible k-points) on 4 vCPUs (AMD EPYC), summing to 24 s.", "Together these used 11 vCPU-minutes."]}}